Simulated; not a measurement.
{"formula": "Ag3Au2Zn2", "space_group": "Immm", "property": "Mössbauer parameters", "of": {"nucleus": "197Au"}, "method": {"name": "r²SCAN", "program": "dft", "known_error": "Those of linear gold(I) were 11 to 38% too small, and those of square-planar gold(III) up to 1.9 mm/s off, most of all where the measured one is near zero."}, "notes": ["Spin–orbit coupling is left out, which can move the gradients at and beside Au. In our tests it moved some heavy elements' by next to nothing, and Bi's in Bi₂Se₃ by over half.", "Where the asymmetry is near 1, the signs and Vzz's axis say little."], "structure": {"cell": {"a": 2.896, "b": 4.234, "c": 19.045}, "sites": [["Ag", "2a", 0, 0, 0], ["Ag", "4j", 0.5, 0, 0.2911], ["Au", "4i", 0, 0, 0.4262], ["Zn", "4j", 0.5, 0, 0.1508]], "relaxed_in": "r²SCAN", "starting_structure": "a calculated one from the Alexandria database"}, "values": {"sites": {"Au": {"isomer_shift_mm_per_s": null, "quadrupole_splitting_mm_per_s": -0.92, "Vzz_1e21_V_per_m2": -7.79, "asymmetry": 0.86, "Vzz_axis": "along c (towards a neighbouring Au)"}}}, "ground_state": {"method": "r²SCAN", "program": "dft", "energy_above_hull_meV_per_atom": 61, "magnetic_order": "none"}, "notes_on_the_results": {"notes": ["The parameters are for atoms at rest. Velocities are for the γ ray of 77.3 keV. The splitting has the sign of eQVzz, for the ground level's tabulated quadrupole moment Q of +547 mb (Stone, IAEA, INDC(NDS)-0833, 2021).", "At Au the isomer shift comes out as +1.60 mm/s.", "At Au, a coarser mesh of k-points changes the quadrupole splitting by 0.05 mm/s.", "By Löwdin's projections in the DFT code, Au's d orbitals hold 9.79 electrons, and dxy + dx²−y² − (dxz + dyz)/2 − dz² is +0.01, with z along the axis of Vzz. These counts move charge from anions to cations, so they compare only between sites with like neighbours, and to about 0.03 electron. A positive imbalance makes Vzz more positive, but uneven p orbitals, which aren't counted, often outweigh it.", "The isomer shift is against a source in Pt, from the density at the nucleus by a straight line that is fitted to the measured shifts of 12 sites. It misses those by nearly a fifth of their range, so the shift isn't given as a value."]}, "run_times": {"this_property": ["r²SCAN single point with electric field gradients (7 atoms, 4,096 k-points): 2.9 min on 4 vCPUs (Intel Xeon).", "r²SCAN single point with electric field gradients on a coarser k-mesh as a check (7 atoms, 1,875 k-points): 42 s on 4 vCPUs (Intel Xeon).", "r²SCAN single point (7 atoms, 784 k-points): 32 s on 4 vCPUs (AMD EPYC).", "Together these used 16 vCPU-minutes."]}}